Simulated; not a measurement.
{"material": "Ir(111) on Li₂O(110) (antifluorite structure)", "family": "metal films on oxides and halides", "design": {"metal": "Ir(111)", "substrate": "Li2O(110)"}, "interface": "Ir(111) on Li₂O(110) (antifluorite structure)", "metal_structure": "fcc", "model": "A clean film on a clean face, at 0 K. It is strained to a common cell with at least six of its atoms to a layer, and never to a smaller one or a multiple of that, even where the two lattices match, so it usually meets the face at many different sites. The work of adhesion is the work to part them, or twice the metal's surface energy if that is less. The contact angle follows from it by the Young–Dupré equation.", "method": "r²SCAN+rVV10 with PAW at 450 eV, in the DFT code. The learned potential PET-MAD searched for the face's reconstruction and the film's placing, and DFT relaxed the lowest that it found, with the ceramic's lower half held and the film's outer layers rigid. There is no dipole correction. Each material's crystal and surface energy, and an insulator's band edges, were calculated once beforehand, and aren't among this design's timed runs.", "check_against_measurements": {"summary": "The work of adhesion was compared with published wetting, mostly read at second hand (Harding 1970, Ogino 1973, Li 1992, Gladkikh 2015, and others). Nearly all is of liquid drops, whose works were divided by 0.78, the median ratio of the liquids' measured tensions to the calculated surface energies. On 46 pairs, changes were 0.73 J/m² off, against 0.84 for predicting none, but changes of substrate alone were no better than predicting none, and Fe, Co and Ni on silica came out about 1 J/m² too low. So the least change is supported only for a change of metal. A single contact angle, fitted to all pairs, does better, at 0.60. Pairs that reacted in the laboratory were left out, though some are allowed here, such as Ti on MgO. The angle was not scored, and the height and the barrier are unchecked. Three pairs that were found later, on Y₂O₃ and BaTiO₃, were missed by 0.4 to 0.6 J/m², and leave those figures nearly as they are. Only 16 of the listed crystals were compared, so the rest are unchecked, as are films of Sb, Bi and compounds.", "properties": {"work of adhesion": {"bar": "missed, with an error in a change of 0.73 J/m² where at most 0.45 was allowed, and 73% of signs right where 80% were needed", "least_change_taken_as_resolved": "0.8 J/m²"}}, "failed": {"a work of adhesion's change between two substrates": "an error in a change of 0.68 J/m², against a bar of 0.45 and 0.60 for predicting no change"}}, "work_of_adhesion_J_per_m2": 1.15, "work_to_part_J_per_m2": 1.15, "work_to_part_before_sides_relax_J_per_m2": 1.46, "work_to_part_by_PET_MAD_J_per_m2": 0.98, "given_back_as_sides_relax_J_per_m2": {"film": 0.19, "ceramic": 0.12}, "contact_angle_degrees": 127, "metal_surface_energy_J_per_m2": 2.91, "ceramic_surface_energy_mean_of_both_faces_J_per_m2": 1.21, "first_layer_above_highest_ceramic_atom_angstrom": 2.4, "first_layer_to_nearest_ceramic_atom": {"Ir–Li": {"least_angstrom": 2.59, "mean_angstrom": 2.7, "film_atoms": 12, "film_atoms_near_the_least": 11, "near_means_within_angstrom": 0.35}, "Ir–O": {"least_angstrom": 2.16, "mean_angstrom": 3.02, "film_atoms": 12, "film_atoms_near_the_least": 2, "near_means_within_angstrom": 0.35}}, "in_the_top_angstrom_of_a_cell_of_the_bare_face": "2 Li and 1 O", "area_angstrom2": 73.6, "film_principal_strains": [-0.0085, -0.0286], "angle_as_laid_between_film_shortest_in_plane_bond_and_face_shortest_repeat_degrees": 25.2, "k_mesh": [4, 3, 1], "electron_barrier_with_HSE06_edges_eV": 4.18, "ceramic_HSE06_gap_on_its_mesh_eV": 6.67, "barrier_range_over_the_middle_atoms_eV": 0.28, "barrier_definition": "The bulk's HSE06 conduction edge, lined up on the electrostatic potential at the slab's middle atoms, less the slab's r²SCAN+rVV10 Fermi level. The range is the span of those atoms' line-ups. That span is between single sites of a thin, relaxed slab, and isn't the mean's error. In 173 test designs the innermost atoms alone moved the mean by at most about 0.25 eV.", "bulk_HSE06_and_r2SCAN_edges_seconds_on_16_CPUs": 6, "structure_relaxed_by_PET_MAD": {"cell_angstrom": [[-6.452, 4.562, 0.0], [-3.226, -9.124, 0.0], [0.0, 0.0, 28.323]], "elements": ["Li", "Li", "Li", "Li", "Li", "Li", "Li", "Li", "Li", "Li", "O", "O", "O", "O", "O", "Li", "Li", "Li", "Li", "Li", "O", "O", "O", "O", "O", "Li", "Li", "Li", "Li", "Li", "Li", "Li", "Li", "Li", "Li", "Li", "Li", "Li", "Li", "Li", "O", "O", "O", "O", "O", "Li", "Li", "Li", "Li", "Li", "Li", "Li", "Li", "Li", "Li", "O", "O", "O", "O", "O", "Li", "Li", "Li", "Li", "Li", "Li", "Li", "Li", "Li", "Li", "O", "O", "O", "O", "O", "Li", "Li", "Li", "Li", "Li", "O", "O", "O", "O", "O", "Li", "Li", "Li", "Li", "Li", "Ir", "Ir", "Ir", "Ir", "Ir", "Ir", "Ir", "Ir", "Ir", "Ir", "Ir", "Ir", "Ir", "Ir", "Ir", "Ir", "Ir", "Ir", "Ir", "Ir", "Ir", "Ir", "Ir", "Ir", "Ir", "Ir", "Ir", "Ir", "Ir", "Ir", "Ir", "Ir", "Ir", "Ir", "Ir", "Ir", "Ir", "Ir", "Ir", "Ir", "Ir", "Ir", "Ir", "Ir", "Ir", "Ir", "Ir", "Ir"], "positions_angstrom": [[-4.838, -3.535, 5.5], [-4.838, 1.026, 5.5], [-1.612, -3.535, 5.5], [-1.612, 1.026, 5.5], [-8.064, -3.535, 5.5], [-4.839, -1.032, 5.501], [-8.065, -5.594, 5.501], [-1.613, -1.032, 5.501], [-4.839, -5.594, 5.501], [-8.065, -1.032, 5.501], [-6.45, -4.565, 5.582], [-6.45, -0.003, 5.582], [-3.225, -4.565, 5.582], [-3.225, -0.003, 5.582], [-6.45, 4.559, 5.582], [-6.452, -1.145, 7.095], [-6.452, 3.417, 7.095], [-3.227, -1.145, 7.095], [-6.452, -5.706, 7.095], [-3.227, -5.706, 7.095], [-4.839, -2.283, 7.055], [-4.839, 2.279, 7.055], [-1.613, -2.283, 7.055], [-4.839, -6.845, 7.055], [-8.064, -2.283, 7.055], [-6.451, -3.422, 7.096], [-6.451, 1.14, 7.096], [-3.225, -3.422, 7.096], [-3.225, 1.14, 7.096], [-3.225, -7.984, 7.096], [-4.839, -3.421, 8.714], [-4.839, 1.14, 8.714], [-1.613, -3.421, 8.714], [-1.613, 1.14, 8.714], [-8.064, -3.421, 8.714], [-4.839, -1.14, 8.714], [-4.839, 3.421, 8.714], [-1.613, -1.14, 8.714], [-4.839, -5.702, 8.714], [-8.064, -1.14, 8.714], [-6.452, -4.562, 8.714], [-6.452, -0.0, 8.714], [-3.226, -4.562, 8.714], [-3.226, -0.0, 8.714], [0.0, 0.0, 8.714], [-6.448, -1.141, 10.302], [-6.465, 3.415, 10.328], [-3.222, -1.143, 10.33], [-6.44, -5.706, 10.33], [-3.23, -5.706, 10.328], [-6.458, -3.422, 10.3], [-6.464, 1.14, 10.332], [-3.22, -3.421, 10.33], [-3.215, 1.142, 10.329], [-3.23, -7.985, 10.331], [-4.839, -2.275, 10.294], [-4.836, 2.279, 10.297], [-1.617, -2.279, 10.364], [-4.833, -6.849, 10.366], [-8.062, -2.29, 10.291], [-4.874, -3.417, 11.88], [-4.844, 1.133, 11.903], [-1.62, -3.482, 11.992], [-4.829, -8.0, 11.982], [-8.04, -3.447, 11.91], [-4.863, -1.12, 11.912], [-8.064, -5.699, 11.898], [-1.626, -1.137, 11.981], [-4.829, -5.657, 11.984], [-8.029, -1.152, 11.881], [-6.444, -4.587, 11.966], [-6.454, 0.017, 11.966], [-3.226, -4.567, 11.972], [-3.202, 0.003, 12.014], [-9.7, -4.574, 12.011], [-6.464, -1.211, 13.605], [-6.396, 3.38, 13.613], [-3.313, -1.215, 13.601], [-6.542, -5.754, 13.61], [-3.069, -5.729, 13.562], [-4.866, -2.276, 13.361], [-4.839, 2.284, 13.37], [-1.67, -2.379, 13.59], [-4.783, -6.776, 13.587], [-8.036, -2.292, 13.35], [-6.443, -3.359, 13.597], [-6.353, 1.185, 13.619], [-3.39, -3.402, 13.559], [-3.282, 1.182, 13.608], [-3.137, -7.91, 13.592], [-8.859, -3.451, 16.207], [-11.067, -2.007, 15.634], [-11.289, -4.619, 16.128], [-11.495, -7.235, 15.631], [-8.606, -0.806, 16.171], [-13.155, -0.414, 16.218], [-13.444, -3.109, 16.231], [-13.699, -5.776, 16.209], [-10.74, 0.682, 16.174], [-9.12, -6.142, 16.226], [-15.852, -4.245, 16.212], [-12.897, 2.231, 16.262], [-7.976, -2.209, 18.424], [-10.13, -0.698, 18.362], [-10.394, -3.342, 18.382], [-10.659, -6.026, 18.38], [-10.946, -8.662, 18.385], [-12.265, 0.817, 18.433], [-12.525, -1.841, 18.411], [-12.804, -4.505, 18.392], [-13.057, -7.163, 18.396], [-14.698, -0.317, 18.426], [-14.971, -2.98, 18.443], [-15.234, -5.644, 18.446], [-7.082, -0.958, 20.61], [-9.233, 0.562, 20.61], [-9.502, -2.099, 20.61], [-9.771, -4.76, 20.61], [-10.039, -7.421, 20.61], [-11.383, 2.083, 20.61], [-11.652, -0.578, 20.61], [-11.921, -3.239, 20.61], [-12.19, -5.9, 20.61], [-13.803, 0.942, 20.61], [-14.072, -1.719, 20.61], [-14.34, -4.38, 20.61], [-8.874, -3.493, 22.823], [-11.025, -1.972, 22.823], [-11.294, -4.633, 22.823], [-11.563, -7.294, 22.823], [-8.606, -0.832, 22.823], [-13.176, -0.452, 22.823], [-13.444, -3.113, 22.823], [-13.713, -5.774, 22.823], [-10.756, 0.689, 22.823], [-9.143, -6.154, 22.823], [-15.864, -4.253, 22.823], [-12.907, 2.21, 22.823]]}, "structure_relaxed_by_DFT": {"cell_angstrom": [[-6.452, 4.562, 0.0], [-3.226, -9.124, 0.0], [0.0, 0.0, 28.323]], "elements": ["Li", "Li", "Li", "Li", "Li", "Li", "Li", "Li", "Li", "Li", "O", "O", "O", "O", "O", "Li", "Li", "Li", "Li", "Li", "O", "O", "O", "O", "O", "Li", "Li", "Li", "Li", "Li", "Li", "Li", "Li", "Li", "Li", "Li", "Li", "Li", "Li", "Li", "O", "O", "O", "O", "O", "Li", "Li", "Li", "Li", "Li", "Li", "Li", "Li", "Li", "Li", "O", "O", "O", "O", "O", "Li", "Li", "Li", "Li", "Li", "Li", "Li", "Li", "Li", "Li", "O", "O", "O", "O", "O", "Li", "Li", "Li", "Li", "Li", "O", "O", "O", "O", "O", "Li", "Li", "Li", "Li", "Li", "Ir", "Ir", "Ir", "Ir", "Ir", "Ir", "Ir", "Ir", "Ir", "Ir", "Ir", "Ir", "Ir", "Ir", "Ir", "Ir", "Ir", "Ir", "Ir", "Ir", "Ir", "Ir", "Ir", "Ir", "Ir", "Ir", "Ir", "Ir", "Ir", "Ir", "Ir", "Ir", "Ir", "Ir", "Ir", "Ir", "Ir", "Ir", "Ir", "Ir", "Ir", "Ir", "Ir", "Ir", "Ir", "Ir", "Ir", "Ir"], "positions_angstrom": [[-4.838, -3.535, 5.5], [-4.838, 1.026, 5.5], [-1.612, -3.535, 5.5], [-1.612, 1.026, 5.5], [-8.064, -3.535, 5.5], [-4.839, -1.032, 5.501], [-8.065, -5.594, 5.501], [-1.613, -1.032, 5.501], [-4.839, -5.594, 5.501], [-8.065, -1.032, 5.501], [-6.45, -4.565, 5.582], [-6.45, -0.003, 5.582], [-3.225, -4.565, 5.582], [-3.225, -0.003, 5.582], [-6.45, 4.559, 5.582], [-6.452, -1.145, 7.095], [-6.452, 3.417, 7.095], [-3.227, -1.145, 7.095], [-6.452, -5.706, 7.095], [-3.227, -5.706, 7.095], [-4.839, -2.283, 7.055], [-4.839, 2.279, 7.055], [-1.613, -2.283, 7.055], [-4.839, -6.845, 7.055], [-8.064, -2.283, 7.055], [-6.451, -3.422, 7.096], [-6.451, 1.14, 7.096], [-3.225, -3.422, 7.096], [-3.225, 1.14, 7.096], [-3.225, -7.984, 7.096], [-4.839, -3.421, 8.714], [-4.839, 1.14, 8.714], [-1.613, -3.421, 8.714], [-1.613, 1.14, 8.714], [-8.064, -3.421, 8.714], [-4.839, -1.14, 8.714], [-4.839, 3.421, 8.714], [-1.613, -1.14, 8.714], [-4.839, -5.702, 8.714], [-8.064, -1.14, 8.714], [-6.452, -4.562, 8.714], [-6.452, 0.0, 8.714], [-3.226, -4.562, 8.714], [-3.226, 0.0, 8.714], [0.0, 0.0, 8.714], [-6.45, -1.142, 10.306], [-6.458, 3.416, 10.323], [-3.23, -1.142, 10.321], [-6.446, -5.704, 10.33], [-3.234, -5.704, 10.33], [-6.457, -3.421, 10.306], [-6.464, 1.14, 10.329], [-3.223, -3.421, 10.329], [-3.222, 1.145, 10.326], [-3.228, -7.982, 10.321], [-4.84, -2.274, 10.295], [-4.841, 2.281, 10.303], [-1.619, -2.28, 10.356], [-4.838, -6.845, 10.356], [-8.067, -2.289, 10.296], [-4.864, -3.413, 11.888], [-4.852, 1.134, 11.906], [-1.623, -3.478, 11.978], [-4.827, -7.992, 11.945], [-8.055, -3.446, 11.911], [-4.859, -1.114, 11.911], [-8.07, -5.691, 11.908], [-1.628, -1.135, 11.938], [-4.839, -5.651, 11.976], [-8.044, -1.149, 11.888], [-6.454, -4.579, 11.958], [-6.459, 0.014, 11.954], [-3.232, -4.563, 11.963], [-3.202, 0.009, 11.986], [-9.711, -4.571, 11.984], [-6.462, -1.196, 13.576], [-6.462, 3.379, 13.562], [-3.254, -1.211, 13.555], [-6.527, -5.757, 13.598], [-3.136, -5.73, 13.55], [-4.848, -2.266, 13.367], [-4.858, 2.285, 13.388], [-1.664, -2.379, 13.611], [-4.793, -6.769, 13.605], [-8.066, -2.29, 13.37], [-6.45, -3.374, 13.568], [-6.393, 1.183, 13.598], [-3.334, -3.39, 13.558], [-3.244, 1.181, 13.554], [-3.2, -7.918, 13.561], [-8.819, -3.465, 16.05], [-11.026, -1.981, 15.746], [-11.27, -4.616, 16.023], [-11.501, -7.253, 15.747], [-8.573, -0.815, 16.034], [-13.138, -0.396, 16.075], [-13.427, -3.107, 16.075], [-13.698, -5.752, 16.052], [-10.734, 0.69, 16.038], [-9.078, -6.146, 16.058], [-15.832, -4.253, 16.074], [-12.864, 2.232, 16.107], [-7.96, -2.211, 18.266], [-10.112, -0.706, 18.191], [-10.376, -3.344, 18.201], [-10.64, -6.022, 18.206], [-10.924, -8.663, 18.211], [-12.246, 0.826, 18.274], [-12.518, -1.84, 18.238], [-12.788, -4.5, 18.23], [-13.047, -7.164, 18.213], [-14.677, -0.314, 18.25], [-14.951, -2.977, 18.281], [-15.212, -5.636, 18.278], [-7.064, -0.956, 20.45], [-9.215, 0.565, 20.45], [-9.484, -2.096, 20.45], [-9.753, -4.758, 20.45], [-10.021, -7.419, 20.45], [-11.365, 2.085, 20.45], [-11.634, -0.576, 20.45], [-11.903, -3.237, 20.45], [-12.172, -5.898, 20.45], [-13.785, 0.945, 20.45], [-14.054, -1.716, 20.45], [-14.322, -4.378, 20.45], [-8.856, -3.49, 22.664], [-11.007, -1.97, 22.664], [-11.276, -4.631, 22.664], [-11.545, -7.292, 22.664], [-8.588, -0.829, 22.664], [-13.158, -0.449, 22.664], [-13.426, -3.11, 22.664], [-13.695, -5.771, 22.664], [-10.738, 0.691, 22.664], [-9.125, -6.152, 22.664], [-15.846, -4.251, 22.664], [-12.889, 2.212, 22.664]]}, "run_times": ["search of a film's placings with PET-MAD (138 atoms): 111 s on 16 vCPUs (AMD EPYC).", "r²SCAN+rVV10 relaxation of a slab, 5 runs (48 to 138 atoms): 51 to 727 s each on 16 vCPUs (AMD EPYC, Intel Xeon).", "r²SCAN+rVV10 levels of a slab (138 atoms): 168 s on 16 vCPUs (Intel Xeon)."]}